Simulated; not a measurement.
{"formula": "Bi2CuIrO6", "space_group": "P2_1/c", "property": "band gap", "method": {"name": "HSE06, without phonons or spin–orbit coupling", "program": "dft", "known_error": "In our tests on 44 magnetic insulators of 3d metals, HSE06 missed the measured gap, mostly an edge of absorption, by 0.7 eV on average, and was usually too wide."}, "notes": ["Spin–orbit coupling, which is left out, may narrow or close this gap.", "In our tests on 266 insulators with bismuth, it took 0.45 eV off the gap in the median, and up to 1.7.", "HSE06 with spin–orbit coupling isn't set up here for magnets.", "An atomic sphere holds only a third to three quarters of a 4d or 5d ion's spin.", "Coordinates of k are in the reciprocal axes of the conventional cell.", "The remaining notes are on the crystal's structure and ground state.", "r²SCAN binds monovalent Cu in oxides too weakly against divalent Cu and the metal, by about 0.1 eV for each Cu atom in our test against measurement. So it makes Cu₂O unstable against CuO and Cu, though the real one is stable.", "Without a U, r²SCAN can turn an insulating oxide or halide with moments into a metal.", "The magnetic orders were compared without spin–orbit coupling, which is strong on Ir, and can change which is lowest.", "r²SCAN can give a metal moments that are too large, or that the real one lacks, and can choose the wrong order."], "caution": "Some of these results are doubtful; see the notes after them.", "values": {"band_gap_eV": 0.62, "gap_type": "indirect", "valence_top_at": "zone-boundary point k = (0.5, 0, 0)", "conduction_bottom_at": "Γ", "least_direct_gap_eV": 0.76, "least_direct_gap_at": "Γ", "band_gap_with_spin_orbit_eV": null, "sizes_of_the_largest_moments_within_atomic_spheres_μB": {"Cu": 0.72, "Ir": 0.46, "O": 0.12}}, "structure": {"cell": {"a": 5.534, "b": 6.049, "c": 9.196, "beta": 125.15}, "sites": [["Bi", "4e", 0.2418, 0.0725, 0.7352], ["Cu", "2a", 0, 0, 0], ["Ir", "2d", 0.5, 0, 0.5], ["O", "4e", 0.1415, 0.0463, 0.249], ["O", "4e", 0.2043, 0.6626, 0.0262], ["O", "4e", 0.3846, 0.2335, 0.07]], "relaxed_in": "r²SCAN", "starting_structure": "a calculated one from the Alexandria database"}, "ground_state": {"method": "r²SCAN", "program": "dft", "energy_above_hull_meV_per_atom": 103, "band_gap_eV": 0.0, "band_gap_with_spin_orbit_eV": 0.0, "magnetic_order": "antiferromagnetic"}, "notes_on_the_results": {"notes": ["HSE06 can hold up moments and open a false gap in a compound of a 4d or 5d metal that is really a metal, as many ruthenates and molybdates are.", "The structure was relaxed as a metal's, since r²SCAN leaves it no gap.", "The remaining notes are on the crystal's structure and ground state.", "Spin–orbit coupling takes the ground state's density of states at the Fermi level from 0.26 to 0.35 per eV per atom."]}, "run_times": {"this_property": ["HSE06 single point with band energies, 3 runs (20 atoms, 60 k-points, spin-polarised): from 2.8 min (bands at 14 k-points) to 2.9 min (bands at 17 k-points) on 16 vCPUs (AMD EPYC), summing to 8.6 min.", "PBEsol+U single point, 6 runs (20 atoms, 12 k-points, spin-polarised): 7 to 13 s each on 4 vCPUs (AMD EPYC), summing to 58 s.", "PBEsol+U search for the lowest filling of the orbitals (20 atoms, 12 k-points, spin-polarised, light settings): 57 s on 4 vCPUs (AMD EPYC).", "Together these used 2.4 vCPU-hours."]}}